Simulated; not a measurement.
{"formula": "Sr3(BO3)As", "space_group": "P6_3/mmc", "property": "surface energy and band edges", "of": {"face": "(0 0 0 1)", "terminations": ["Sr, with As at 1.35 Å beneath it as cut", "SrBO3, with Sr at 1.90 Å beneath it as cut"]}, "method": {"name": "r²SCAN on a slab", "program": "dft"}, "notes": ["The cut breaks 12.4 Sr–O (2.53 Å) and 4.1 Sr–As (3.25 Å) bonds per nm², for the two new faces together.", "The slab's two sides differ, so its energy and stress are their means, and any pair of numbers is in the order of the terminations.", "The slab is bare and stoichiometric. A learned potential (PET-OMat) chose its cut.", "The remaining notes are on the crystal's structure and ground state.", "The gap in r²SCAN is typically 20 to 30% too narrow, by our tests."], "caution": "Some of these results are doubtful; see the notes after them.", "structure": {"cell": {"a": 5.282, "c": 12.999}, "sites": [["Sr", "2b", 0, 0, 0.25], ["Sr", "4f", "1/3", "2/3", 0.6037], ["B", "2c", "1/3", "2/3", 0.25], ["As", "2a", 0, 0, 0], ["O", "6h", 0.4841, 0.9682, 0.25]], "relaxed_in": "r²SCAN", "starting_structure": "a calculated one, made by putting other elements into a structure from the Materials Project or the Crystallography Open Database and relaxing it with the learned potential PET-OMat", "slab": {"atoms": 32, "thickness_A": 26.0, "surface_cell": {"a": 5.28, "b": 5.28, "gamma": 120.0}}}, "values": {"mean_surface_energy_J_per_m2": null, "ionisation_energy_eV": null, "electron_affinity_eV": null}, "ground_state": {"method": "r²SCAN", "program": "dft", "energy_above_hull_meV_per_atom": 0, "magnetic_order": "none"}, "notes_on_the_results": {"notes": ["As cut, the slab has an electric field inside, from a polar cut or from charge that passes between its sides, and it wasn't relaxed. Another termination of this face needn't have one. Such a field tilts a slab's levels, and makes its energy depend on its thickness. So its figures are unreliable, and none is given as a value."], "on_the_method": {"known_error": "None applies, since it gives no value."}}, "run_times": {"this_property": ["The learned potential PET-OMat, first guess at the structure, which DFT may not use (16 atoms): 12 s on 4 vCPUs (AMD EPYC).", "The learned potential PET-OMat, screening and relaxations of candidate slabs, 4 runs (at most 128 atoms): from 73 s (1 face) to 10 min (13 faces) on 16 vCPUs, summing to 23 min.", "r²SCAN single point, 12 runs: from 9 s (16 atoms, 32 k-points) to 12 min (96 atoms, 8 k-points, cell with vacuum) on 4 vCPUs, summing to 31 min.", "r²SCAN single point, 2 runs (cell with vacuum): 8 s (64 atoms, 66 k-points) and 13 s (96 atoms, 33 k-points) on one H100 GPU.", "r²SCAN single point, 14 runs: from 11 s (16 atoms, 605 k-points) to 4.4 min (80 atoms, 44 k-points, cell with vacuum) on 16 vCPUs (AMD EPYC), summing to 20 min.", "r²SCAN relaxation in a fixed cell, 6 runs (cell with vacuum): from 29 s (32 atoms, 8 k-points, 6 steps) to 6.8 min (192 atoms, 6 k-points, 7 steps) on 16 vCPUs (AMD EPYC), summing to 16 min.", "r²SCAN single point with band energies, 3 runs (cell with vacuum): from 2.2 min (64 atoms, 24 k-points, bands at 18 k-points) to 8.2 min (192 atoms, 6 k-points, bands at 10 k-points) on 16 vCPUs (AMD EPYC), summing to 17 min.", "r²SCAN single point with band energies, 2 runs (16 atoms, bands at 1 k-point): 7 s (32 k-points) and 12 s (50 k-points) on 4 vCPUs.", "HSE06 single point with band energies (16 atoms, 50 k-points, bands at 2 k-points): 24 s on 16 vCPUs (AMD EPYC).", "HSE06 single point, 3 runs (cell with vacuum): from 88 s (32 atoms, 8 k-points) to 7.3 min (96 atoms, 4 k-points) on 16 vCPUs (AMD EPYC), summing to 15 min.", "Together these used 26 vCPU-hours and 21 s of an H100.", "These runs were for 7 cuts of its faces together."]}}